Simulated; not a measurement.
{"formula": "Ca2PdZn5", "space_group": "Cmcm", "property": "orbital make-up of the electronic states", "method": {"name": "r²SCAN, with Löwdin's projections of the states", "program": "our DFT code", "known_error": "In our tests on 61 crystals, our DFT code and VASP agreed within 0.05 eV on a centre and 1 point on a share nine times in ten, but another choice of orbitals often changes a share by 10 to 60% of itself, and typically moves a centre by 0.1 eV, or by 0.3 for an early metal's d and 0.7 for a metal's p."}, "notes": ["Our DFT code projects the states on free atoms' orbitals, made orthogonal by Löwdin's method, and our own script averages over energy, so counts and shares are approximate.", "A shell's centre is the mean energy of the middle 80% of its filled states, over all its element's atoms, and its marks are the means around their 10% and 90% points. Its count includes its share of the bonds, so a formally empty shell has one too.", "In our tests against measurement (in arXiv:1505.05245 and arXiv:2007.11150), r²SCAN put the d states of Zn and Cd 1.6 to 3.2 eV too high.", "Energies are from the Fermi level, and states are counted down to −12 eV, or −17 for Zn 3d. A shell may have gaps between its marks, so its centre is a mean and needn't be a level. Weight in a distant band can pull a mark far out, and the centre too.", "Densities of states are of both spins, and are converged to about 5%, except beside narrow peaks and in dips. Those at the Fermi level are averaged over about 0.1 eV, so beside a steep edge they take in its tail.", "The empty d shell of Ca is projected on for the shares, and not for the counts.", "The d shell of Ca is wide enough to take in part of the neighbours' states, so its weight at the Fermi level can be too high."], "caution": "Some of these results are doubtful; see the notes after them.", "structure": {"cell": {"a": 4.337, "b": 15.944, "c": 8.92}, "sites": [["Ca", "4a", 0, 0, 0], ["Ca", "4c", 0, 0.1941, 0.25], ["Pd", "4c", 0, 0.5583, 0.25], ["Zn", "4c", 0, 0.3989, 0.25], ["Zn", "8f", 0, 0.1868, 0.6105], ["Zn", "8f", 0, 0.3469, 0.5197]], "relaxed_in": "r²SCAN", "starting_structure": "a calculated one from the Alexandria database"}, "values": {"filled_shells": {"Pd 4d": {"electrons_per_atom": 9.7, "centre_eV": -2.84, "lower_mark_eV": -3.6, "upper_mark_eV": -2.1}, "Zn 3d": {"electrons_per_atom": 10.0, "centre_eV": -7.47, "lower_mark_eV": -8.0, "upper_mark_eV": -7.0}}, "states_at_the_fermi_level_per_eV_per_atom": 0.42, "mean_states_per_eV_per_atom_in_ranges_from_the_fermi_level": {"−1.5 to 0 eV": 0.37, "−0.3 to 0 eV": 0.39, "0 to 0.3 eV": 0.44, "0 to 1.5 eV": 0.44}, "shares_at_the_fermi_level_percent": {"Ca 3d": 30, "Pd 4d": 4, "Zn 3d": 1, "the rest": 65}, "states_at_the_fermi_level_per_eV_per_atom_of_its_element": {"Ca 3d": 0.5, "Pd 4d": 0.13, "Zn 3d": 0.007}}, "ground_state": {"method": "r²SCAN", "program": "our DFT code", "energy_above_hull_meV_per_atom": 53, "magnetic_order": "none"}, "notes_on_the_results": {"notes": ["Within 1.5 eV of the Fermi level the density of states, per eV and atom and averaged over about 0.1 eV, is highest (0.46) at +0.60 eV. Within 1.5 eV of the Fermi level it is lowest (0.26) at −1.45 eV.", "The rest of the states lies in shells that aren't named, such as most elements' outer s, or in no orbital, as between the atoms. At the Fermi level it is so large that the named shells are a poor description. Most metals' empty p shells aren't projected on, so their neighbours' counts and shares take in part of that weight."]}, "run_times": {"this_property": ["Our DFT code, r²SCAN single point with density of states, 2 runs (16 atoms, 324 k-points, 2,048-point k-mesh for the density of states): 95 s to 2.4 min each on 16 vCPUs (Intel Xeon).", "Of these, the runs added for the analysis of the shells (methods run: r²SCAN) used 25 vCPU-minutes.", "Of these, the runs added for the analysis of the Fermi level (methods run: r²SCAN) used 38 vCPU-minutes.", "A calculation may also rest on runs that weren't added for it."]}}